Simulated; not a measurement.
{"formula": "YAgSeS", "space_group": "P2_1", "property": "second-order optical susceptibility", "method": {"name": "r²SCAN perturbation theory to third order, for the electrons at low frequency with the ions held", "program": "The DFT code, with our own scripts for the figures over directions", "known_error": "In our tests on CdTe, ZnGeP₂, GaAs and ZnO, whose gaps in r²SCAN are under 1.5 eV, the largest entries were 1.2, 1.2, 1.35 and 3.2 times those measured with infrared light (ZnO's by Zu et al., arXiv:2304.14532), and a smaller entry was far rougher."}, "notes": ["The response has local fields but no excitons, and keeps r²SCAN's own gap, which is about 1.4 eV on its k-mesh, though a mesh can miss the band edges.", "d is half of χ⁽²⁾, in Voigt's notation with x along a, y along b and z normal to both. Symmetry, and Kleinman's at low frequency, gives the entries that aren't listed, and all change sign in the inverted crystal.", "A powder's d is Kurtz and Perry's root mean square over orientations, which ignores phase matching. The largest d is a size, without its sign.", "Miller's ratio is the powder's d over the cube of the mean linear susceptibility.", "The remaining notes are on the crystal's structure and ground state.", "r²SCAN puts Cu's and Ag's filled d levels too high, so such a compound's gap is typically 0.6 to 1.1 eV too narrow, and can close."], "values": {"powder_d_pm_per_V": 6.81, "largest_d_with_pump_and_harmonic_polarised_alike_pm_per_V": 11.7, "light_polarised_for_that_d": "along b", "d_pm_per_V": {"d22": -11.7, "d16": 7.37, "d23": -3.34, "d14": 2.11}, "refractive_indices_for_light_polarised": {"at θ = 86° from z and φ = 0° from x": 2.637, "at θ = 4° from z and φ = 180° from x": 2.758, "along b": 2.766}, "miller_ratio_pm_per_V": 0.026}, "structure": {"cell": {"a": 4.185, "b": 6.666, "c": 6.667, "beta": 91.06}, "sites": [["Ag", "2a", 0.0009, 0, 0.2519], ["Y", "2a", 0.2267, 0.4922, 0.2648], ["Se", "2a", 0.2782, 0.1967, 0.9499], ["S", "2a", 0.261, 0.7945, 0.5489]], "relaxed_in": "r²SCAN", "starting_structure": "a calculated one from the Open Quantum Materials Database"}, "ground_state": {"method": "r²SCAN", "program": "dft", "energy_above_hull_meV_per_atom": 20, "magnetic_order": "none"}, "run_times": {"this_property": ["r²SCAN DFPT Raman tensors and χ⁽²⁾ with their ground state (8 atoms, 96 k-points, 324-point k-mesh for the density and further k-points of its own for the field's response): 10 min on 16 vCPUs (AMD EPYC)."]}}